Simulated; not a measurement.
{"formula": "TbCu4Al8", "space_group": "I4/mmm", "property": "phonon-limited electrical resistivity", "method": {"name": "Harmonic phonons and their coupling to the electrons by linear response in r²SCAN, without spin–orbit coupling, and then the Boltzmann equation, whose result our own script scales to the converged plasma energy", "program": "our DFT code", "known_error": "In our tests it gave 0.35 to 1.6 times the measured resistivities of 37 compounds, and typically 0.85 times, but no crystal in those tests has 4f moments."}, "notes": ["The mesh of phonons stands for a supercell 15 Å wide. The electrons' smearing of 0.4 eV, with which the phonons were calculated, can hide a weak charge-density wave. For the sums over the Fermi surface, the phonons and their coupling were interpolated onto a much denser mesh.", "The resistivity that is given without an axis is the inverse of the conductivity's mean over directions, the mean free path is a mean too, and the plasma energy a root mean square.", "The 4f moments of Tb, which would scatter the carriers too, are left out.", "In our tests on 20 superconductors, λ in r²SCAN was typically 1.5 times the value inferred from experiment.", "The remaining notes are on the crystal's structure and ground state.", "Tb is calculated as trivalent, with its 4f electrons held in the core, so their moment and levels are left out. Its PAW file is pslibrary's, regenerated with an added f projector that was set by agreement with VASP."], "caution": "Some of these results are doubtful; see the notes after them.", "values": {"resistivity_300K_microohm_cm": 13, "resistivity_by_axis_300K_microohm_cm": {"a": 14, "c": 13}, "resistivity_rise_300K_percent_per_K": 0.39, "resistivity_77K_microohm_cm": 1.7, "resistivity_of_8nm_wire_along_best_of_three_axes_300K_microohm_cm": 33, "current_weighted_mean_free_path_300K_nm": 14, "drude_lifetime_300K_fs": 18, "electronic_thermal_conductivity_by_wiedemann_franz_300K_W_per_m_K": 54, "plasma_energy_eV": 4.6, "plasma_energy_by_axis_eV": {"a": 4.5, "c": 4.7}, "root_mean_square_fermi_speed_1e6_m_per_s": 0.7, "states_of_both_spins_at_fermi_level_per_eV_per_atom": 0.24, "electron_phonon_coupling_lambda": 0.25, "transport_electron_phonon_coupling": 0.25, "phonon_energy_below_which_half_of_the_transport_coupling_lies_meV": 21, "phonon_energy_below_which_half_of_the_resistivity_at_77K_lies_meV": 14}, "structure": {"cell": {"a": 8.741, "c": 5.095}, "sites": [["Tb", "2a", 0, 0, 0], ["Cu", "8f", 0.25, 0.25, 0.25], ["Al", "8i", 0.3483, 0, 0], ["Al", "8j", 0.2806, 0.5, 0]], "relaxed_in": "r²SCAN", "starting_structure": "a calculated one from the Materials Project"}, "ground_state": {"method": "r²SCAN", "program": "our DFT code", "energy_above_hull_meV_per_atom": 0, "magnetic_order_without_4f_moments": "none"}, "notes_on_the_results": {"notes": ["In μΩ cm, the resistivity is 1207 times the transport coupling, λ_tr, over the square of the plasma energy in eV, times 0.92 for how fully 300 K excites the phonons, and times 0.99 for the rest: the current favours the states that scatter least, and the bands change within kT of the Fermi level. The rise with temperature and the value at 77 K are by Ziman's formula, which at 77 K lay 10 to 80% above the full Boltzmann equation in our tests.", "The wire is a square one along c, the best of three directions at right angles, whose walls scatter every electron diffusely. Wires in other directions may differ: in our two tests on cubic metals, they gave up to 7% more in NiAl, and about twice as much in ReO₃.", "The mean free path isn't scaled to the converged plasma energy, and its convergence with the mesh for the Fermi surface wasn't checked. With an eighth of the points on the mesh for the Fermi surface, the resistivity comes out within 1%, and the wire's differs by under 1%. The full mesh's density of states is within 3% of the converged one. The phonons' own mesh wasn't refined. The phonons were calculated directly at none of the wavevectors that would double the primitive cell, so an instability there could be missed."]}, "run_times": {"this_property": ["Our DFT code, r²SCAN single point, 2 runs (13 atoms): 8 s (45 k-points) and 21 s (500 k-points) on 4 vCPUs (AMD EPYC).", "Our DFT code, r²SCAN relaxation (13 atoms, 180 k-points, 4 steps): 12 s on 4 vCPUs (Intel Xeon 6975P-C).", "Our DFT code, r²SCAN DFPT electron–phonon coupling with its ground state, Boltzmann resistivity and Eliashberg equations (13 atoms, 6×6×6 k-mesh, 3×3×3 q-mesh, 16×16×16 fine k- and q-mesh): 21 min on 60 vCPUs (Intel Xeon).", "Together these used 21 vCPU-hours."]}}